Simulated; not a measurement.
{"formula": "Ni2TiGa", "space_group": "P6_3/mmc", "property": "electric field gradients and quadrupole couplings", "method": {"name": "r²SCAN", "program": "our DFT code", "known_error": "In our tests on 74 crystals, 83 quadrupole couplings of various elements lay typically 10% from the measured ones, and within 25% four times in five, though small ones can be far off."}, "notes": ["The gradients are for atoms at rest. Vzz is the tensor's principal value of largest size. A coupling is the size of eQVzz/h, for the isotope's tabulated quadrupole moment Q (Stone, IAEA, INDC(NDS)-0833, 2021).", "The gradient at Ni is less sure than the known error says. In our repeats of gradients over 0.3 × 10²¹ V/m² that passed our other checks, our DFT code's and VASP's sizes differed by over a quarter at 17 of 48 sites of Ni and 12 of 44 of Ir, against 4% of all others."], "caution": "Some of these results are doubtful; see the notes after them.", "structure": {"cell": {"a": 4.084, "c": 7.19}, "sites": [["Ni", "4f", "1/3", "2/3", 0.587], ["Ti", "2a", 0, 0, 0], ["Ga", "2c", "1/3", "2/3", 0.25]], "relaxed_in": "r²SCAN", "starting_structure": "a calculated one from the Open Quantum Materials Database"}, "values": {"sites": {"Ni": {"Vzz_1e21_V_per_m2": -2.82, "asymmetry": 0.0, "isotope": "61Ni", "quadrupole_coupling_size_MHz": 11.0, "highest_NQR_line_MHz": 5.52}, "Ti": {"Vzz_1e21_V_per_m2": 8.47, "asymmetry": 0.0, "isotope": "49Ti", "quadrupole_coupling_size_MHz": 50.6, "highest_NQR_line_MHz": 10.8}, "Ga": {"Vzz_1e21_V_per_m2": -6.76, "asymmetry": 0.0, "Vzz_axis": "along c (towards a neighbouring Ni)", "isotope": "69Ga", "quadrupole_coupling_size_MHz": 27.9, "highest_NQR_line_MHz": 14.0}}}, "ground_state": {"method": "r²SCAN", "program": "our DFT code", "energy_above_hull_meV_per_atom": 81, "magnetic_order": "none"}, "notes_on_the_results": {"notes": ["By Löwdin's projections, Ga's p orbital along the axis of Vzz holds 1.02 electrons, and the two across it 0.94 each on average. These counts move charge from anions to cations, so they compare only between sites with like neighbours, and to about 0.03 electron. In our tests an imbalance of under 0.2 electron followed the gradient poorly.", "At Ni and Ti, a coarser mesh of k-points may change the gradient by up to a quarter, or by 0.04 × 10²¹ V/m² where it is small.", "The remaining notes are on the crystal's structure and ground state.", "The crystal lies 81 meV per atom above another structure of this formula, a measured one (COD 1522461) in space group Fm-3m."]}, "run_times": {"this_property": ["Our DFT code, r²SCAN single point with electric field gradients (8 atoms, 4,800 k-points): 27 s on 16 vCPUs (Intel Xeon).", "Our DFT code, r²SCAN single point with electric field gradients (8 atoms, 2,304 k-points): 42 s on 4 vCPUs (Intel Xeon).", "Our DFT code, r²SCAN single point (8 atoms, 1,008 k-points): 29 s on 4 vCPUs (Intel Xeon).", "Together these used 12 vCPU-minutes."]}}